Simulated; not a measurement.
{"material": "amorphous Y₀.₈Sr₀.₂O₁.₄ on Si", "family": "amorphous insulators on silicon, germanium and other cubic channels", "design": {"channel": "Si", "host": "Y", "guest": "Sr", "share": 0.2, "nitrogen": 0}, "what": "one periodic stack of amorphous Y₀.₈Sr₀.₂O₁.₄ and Si(001), with two interfaces", "formula": "Sr9Y36O79Si88", "method": "A stack is periodic, with two abrupt interfaces on Si(001), and has no native oxide, interlayer, hydrogen or fixed charge. The insulator has just enough extra anions to take the electrons of the faces' cut bonds. The insulator was melted and quenched between the faces by the learned potential PET-MAD, with every mass set to 25 u, under restraints that keep the channel whole, its back bonds free of anions, the anions apart and the film unpolarised. Then r²SCAN relaxed it for up to about eight steps at one k-point, with the channel's inner planes held, and lined up the two sides by the potentials at their atoms. The insulator's edges are medians over 6 cells of the glass alone, which PET-MAD quenched and r²SCAN relaxed. They are from PBE0 with 1/ε∞ of exact exchange, in one snapshot of PET-MAD's zero-point and 300 K vibrations. The channel's edges are HSE06's at r²SCAN's lattice, with the valence edge raised as spin–orbit coupling raises r²SCAN's. The code is our DFT code, but for the channel's lattice and spin–orbit shift and the glass's ε∞, which are VASP's.", "check_against_measurements": {"summary": "This method failed its check, against internal photoemission from one group on 12 channels and photoemission from seven groups on silicon. Between channels, a change in the insulator's conduction edge over the channel's valence edge was 0.68 eV off (root mean square), where 0.5 was allowed and predicting no change gives 0.70. A change of insulator was 0.69 eV off for electrons, against 0.64, and 0.87 for holes, against 0.92. Without silica, both were about twice as far off as predicting no change. Against internal photoemission, the conduction edges of insulators other than silica lay 0.5 eV too low on silicon, on average, and 0.5 eV too high on germanium. Barriers for holes were 0.7 eV too high on average, and Al₂O₃'s and HfO₂'s on silicon 0.9 to 2.3 eV too high. Nine of the alloy channels weren't compared, SiGe among them. The channel's gap, which the barrier for electrons subtracts, is unchecked, as are the density, the permittivity and the bonds.", "properties": {}}, "caveats": ["The potential feels no long-range field, and it sets where the ions near the interface end up, and so the interface's dipole. Melting eight pairs again in r²SCAN moved their mean barriers by up to 0.7 eV, and the standard errors leave that out.", "A stack has a gap if r²SCAN gives it over 0.3 eV at its one k-point. The others are averaged in, and the mean is unsound if they are the majority.", "By our own rule, a cell is partly crystallised if its cations' strongest Bragg peak is over half a perfect crystal's. Glassy ones have 0.15 to 0.4 of it, and some lie between.", "The hybrid's gaps of these glasses can miss those of real films by about 2 eV either way. Silica's is 9.9 eV against a measured 8.9 (Afanas'ev and Stesmans, 2000)."], "against_photoemission": "This very pair wasn't compared. In the check's Y₂O₃ on Si, the insulator's conduction edge over the channel's valence edge is 0.13 eV below the median of 2 series of measurements (whose values span 0.4 eV), and the barrier for holes is 0.14 eV below the median of 2 series of measurements (whose values span 0.8 eV). This design may miss by another amount.", "this_stack": {"electron_barrier_ev": 1.572, "hole_barrier_ev": 2.613, "r2scan_gap_at_one_k_point_ev": 1.208}, "mean_of_all_stacks": {"electron_barrier_ev": 1.334, "hole_barrier_ev": 2.851, "percent_with_a_gap": 100.0}, "partly_crystallised": false, "strongest_bragg_peak_of_the_cations": 0.369, "mean_atom_of_the_channel_faces": {"bonds_to_insulator_anions": 2.0, "bonds_to_insulator_cations": 0.0, "bonds_along_the_face": 0.0, "share_with_under_four_bonds": 0.0}, "largest_force_left_ev_angstrom": 0.061, "quench_ps": 13.8, "structure_from_learned_potential": {"lattice_angstrom": [[10.88, 0.0, 0.0], [0.0, 10.88, 0.0], [0.0, 0.0, 32.922]], "sites_fractional": [["Si", 0.9861, 0.9817, 0.4134], ["Si", 0.2746, 0.2724, 0.4143], ["Si", 0.0314, 0.5231, 0.4118], ["Si", 0.2284, 0.7368, 0.4152], ["Si", 0.523, 0.0291, 0.414], ["Si", 0.7374, 0.235, 0.4055], ["Si", 0.4882, 0.4751, 0.4186], ["Si", 0.7806, 0.7736, 0.4141], ["Si", 0.1338, 0.3776, 0.3718], ["Si", 0.3772, 0.1281, 0.3722], ["Si", 0.1245, 0.8727, 0.3713], ["Si", 0.3807, 0.6268, 0.3776], ["Si", 0.6231, 0.3802, 0.3702], ["Si", 0.8828, 0.1224, 0.3699], ["Si", 0.6275, 0.8759, 0.3752], ["Si", 0.8833, 0.6304, 0.3715], ["Si", 0.0048, 0.2536, 0.3306], ["Si", 0.251, 0.001, 0.3313], ["Si", 0.0025, 0.7521, 0.3288], ["Si", 0.2578, 0.5056, 0.3316], ["Si", 0.4999, 0.2516, 0.3296], ["Si", 0.7494, 0.9988, 0.3307], ["Si", 0.5014, 0.7507, 0.3334], ["Si", 0.7537, 0.5044, 0.3308], ["Si", 0.125, 0.125, 0.2892], ["Si", 0.375, 0.375, 0.2892], ["Si", 0.125, 0.625, 0.2892], ["Si", 0.375, 0.875, 0.2892], ["Si", 0.625, 0.125, 0.2892], ["Si", 0.875, 0.375, 0.2892], ["Si", 0.625, 0.625, 0.2892], ["Si", 0.875, 0.875, 0.2892], ["Si", 0.0, 0.0, 0.2478], ["Si", 0.25, 0.25, 0.2478], ["Si", 0.0, 0.5, 0.2478], ["Si", 0.25, 0.75, 0.2478], ["Si", 0.5, 0.0, 0.2478], ["Si", 0.75, 0.25, 0.2478], ["Si", 0.5, 0.5, 0.2478], ["Si", 0.75, 0.75, 0.2478], ["Si", 0.125, 0.375, 0.2065], ["Si", 0.375, 0.125, 0.2065], ["Si", 0.125, 0.875, 0.2065], ["Si", 0.375, 0.625, 0.2065], ["Si", 0.625, 0.375, 0.2065], ["Si", 0.875, 0.125, 0.2065], ["Si", 0.625, 0.875, 0.2065], ["Si", 0.875, 0.625, 0.2065], ["Si", 0.0, 0.25, 0.1652], ["Si", 0.25, 0.0, 0.1652], ["Si", 0.0, 0.75, 0.1652], ["Si", 0.25, 0.5, 0.1652], ["Si", 0.5, 0.25, 0.1652], ["Si", 0.75, 0.0, 0.1652], ["Si", 0.5, 0.75, 0.1652], ["Si", 0.75, 0.5, 0.1652], ["Si", 0.125, 0.125, 0.1239], ["Si", 0.375, 0.375, 0.1239], ["Si", 0.125, 0.625, 0.1239], ["Si", 0.375, 0.875, 0.1239], ["Si", 0.625, 0.125, 0.1239], ["Si", 0.875, 0.375, 0.1239], ["Si", 0.625, 0.625, 0.1239], ["Si", 0.875, 0.875, 0.1239], ["Si", 0.0006, 0.9993, 0.0836], ["Si", 0.2525, 0.2469, 0.083], ["Si", 0.9979, 0.5006, 0.0815], ["Si", 0.2494, 0.7498, 0.0815], ["Si", 0.5011, 0.999, 0.0808], ["Si", 0.75, 0.2499, 0.0797], ["Si", 0.502, 0.4957, 0.0805], ["Si", 0.7504, 0.7494, 0.0832], ["Si", 0.1211, 0.3661, 0.0427], ["Si", 0.3755, 0.1249, 0.0388], ["Si", 0.1205, 0.8752, 0.041], ["Si", 0.3693, 0.6197, 0.0398], ["Si", 0.6273, 0.373, 0.0347], ["Si", 0.8786, 0.1183, 0.0406], ["Si", 0.629, 0.8712, 0.0403], ["Si", 0.8714, 0.6273, 0.04], ["Si", 0.0198, 0.225, 0.9991], ["Si", 0.2272, 0.016, 0.9999], ["Si", 0.9768, 0.7714, 0.999], ["Si", 0.2529, 0.4734, 0.0002], ["Si", 0.4736, 0.2695, 0.994], ["Si", 0.7723, 0.9792, 0.9985], ["Si", 0.5175, 0.7259, 0.0012], ["Si", 0.7353, 0.5249, 0.9948], ["O", 0.1978, 0.9503, 0.6659], ["O", 0.1311, 0.6253, 0.4285], ["Y", 0.6828, 0.8779, 0.8433], ["O", 0.5045, 0.5629, 0.6701], ["O", 0.8305, 0.4814, 0.6526], ["Y", 0.7689, 0.5027, 0.4623], ["Y", 0.5415, 0.6916, 0.7281], ["O", 0.27, 0.4008, 0.6898], ["O", 0.759, 0.4788, 0.5262], ["O", 0.7779, 0.3568, 0.7312], ["Y", 0.7495, 0.9017, 0.6693], ["O", 0.26, 0.0219, 0.5342], ["O", 0.9861, 0.0201, 0.8931], ["O", 0.4701, 0.9875, 0.8042], ["Y", 0.8919, 0.3708, 0.5624], ["Y", 0.434, 0.0195, 0.6643], ["Sr", 0.8215, 0.565, 0.8422], ["Y", 0.5606, 0.475, 0.5377], ["O", 0.7131, 0.0467, 0.9604], ["O", 0.2173, 0.217, 0.456], ["O", 0.5547, 0.8812, 0.7004], ["O", 0.465, 0.7772, 0.9586], ["O", 0.5993, 0.2949, 0.6682], ["O", 0.2716, 0.9599, 0.9565], ["O", 0.8006, 0.2226, 0.5994], ["O", 0.8289, 0.0989, 0.6989], ["Y", 0.2743, 0.5233, 0.741], ["O", 0.1282, 0.1247, 0.9821], ["Y", 0.2645, 0.0095, 0.4724], ["O", 0.642, 0.7935, 0.7792], ["Y", 0.4177, 0.3725, 0.6457], ["O", 0.5364, 0.6486, 0.5727], ["Y", 0.0188, 0.0554, 0.6622], ["O", 0.4676, 0.4895, 0.7595], ["Y", 0.9473, 0.8099, 0.8989], ["O", 0.7859, 0.2902, 0.4489], ["Y", 0.5617, 0.313, 0.7341], ["O", 0.1681, 0.4811, 0.7984], ["O", 0.6311, 0.1976, 0.783], ["Y", 0.589, 0.0008, 0.7551], ["O", 0.7987, 0.4994, 0.9514], ["Y", 0.8741, 0.5358, 0.718], ["O", 0.9709, 0.4566, 0.4515], ["Y", 0.0813, 0.3377, 0.836], ["Sr", 0.9527, 0.7072, 0.6261], ["Sr", 0.0205, 0.9871, 0.8191], ["O", 0.922, 0.3767, 0.873], ["O", 0.023, 0.6152, 0.8793], ["O", 0.3197, 0.6998, 0.7123], ["O", 0.074, 0.0834, 0.5944], ["O", 0.0318, 0.7163, 0.957], ["Y", 0.6697, 0.14, 0.4958], ["O", 0.5583, 0.4965, 0.4618], ["O", 0.4714, 0.0169, 0.4598], ["Y", 0.658, 0.569, 0.6316], ["Y", 0.2146, 0.9273, 0.5919], ["O", 0.1538, 0.7417, 0.5902], ["O", 0.1625, 0.8426, 0.8676], ["O", 0.4742, 0.1318, 0.7181], ["O", 0.367, 0.3796, 0.9866], ["Y", 0.8329, 0.1806, 0.7638], ["O", 0.9238, 0.6095, 0.7775], ["O", 0.2652, 0.8154, 0.4542], ["O", 0.1767, 0.2765, 0.8923], ["O", 0.2682, 0.445, 0.6028], ["Y", 0.5024, 0.1555, 0.8396], ["Y", 0.5808, 0.6628, 0.9096], ["Sr", 0.2523, 0.7156, 0.9305], ["Y", 0.592, 0.1921, 0.5946], ["O", 0.0664, 0.3412, 0.5277], ["O", 0.3986, 0.1811, 0.6185], ["O", 0.9632, 0.2852, 0.9589], ["O", 0.4211, 0.3369, 0.8521], ["O", 0.4035, 0.8776, 0.6103], ["O", 0.38, 0.3733, 0.4268], ["Y", 0.0043, 0.2502, 0.4737], ["Y", 0.8774, 0.0576, 0.5714], ["O", 0.0658, 0.5967, 0.6894], ["O", 0.8957, 0.9415, 0.6235], ["O", 0.5745, 0.405, 0.5975], ["O", 0.877, 0.8846, 0.4266], ["O", 0.4859, 0.2293, 0.9467], ["Y", 0.9898, 0.4724, 0.9281], ["Y", 0.8535, 0.7988, 0.7629], ["O", 0.5057, 0.8207, 0.876], ["O", 0.8763, 0.876, 0.9823], ["O", 0.0027, 0.1994, 0.7976], ["O", 0.0878, 0.8268, 0.7724], ["Sr", 0.8221, 0.1723, 0.9083], ["O", 0.5629, 0.2607, 0.5296], ["Y", 0.4359, 0.5283, 0.8303], ["O", 0.9424, 0.8542, 0.6991], ["Sr", 0.1581, 0.5556, 0.5484], ["O", 0.7949, 0.9913, 0.7814], ["O", 0.0115, 0.2614, 0.6614], ["O", 0.0035, 0.5052, 0.5928], ["Sr", 0.508, 0.9945, 0.9313], ["O", 0.7515, 0.7656, 0.8971], ["O", 0.6386, 0.1293, 0.423], ["Y", 0.1379, 0.7975, 0.7107], ["Y", 0.1747, 0.0749, 0.9084], ["O", 0.6114, 0.5724, 0.8519], ["O", 0.6817, 0.0102, 0.5463], ["O", 0.8895, 0.8094, 0.8324], ["Y", 0.1081, 0.6759, 0.8192], ["O", 0.191, 0.4991, 0.9557], ["O", 0.3153, 0.687, 0.8107], ["O", 0.6146, 0.0131, 0.6295], ["O", 0.0485, 0.0439, 0.4531], ["Sr", 0.3445, 0.673, 0.6331], ["Y", 0.8013, 0.2802, 0.6662], ["Y", 0.3473, 0.3678, 0.9127], ["O", 0.651, 0.0647, 0.8707], ["Sr", 0.2291, 0.2245, 0.5667], ["O", 0.3463, 0.057, 0.8748], ["Y", 0.1046, 0.4313, 0.6497], ["Y", 0.352, 0.8692, 0.8394], ["O", 0.3924, 0.5586, 0.8991], ["Y", 0.5855, 0.8535, 0.5827], ["O", 0.7414, 0.6816, 0.7086], ["O", 0.7204, 0.7598, 0.6208], ["O", 0.6191, 0.6214, 0.9831], ["O", 0.866, 0.1832, 0.5168], ["O", 0.7436, 0.6964, 0.4535]]}, "structure_after_r2scan": {"lattice_angstrom": [[10.88, 0.0, 0.0], [0.0, 10.88, 0.0], [0.0, 0.0, 32.922]], "sites_fractional": [["Si", 0.9839, 0.9816, 0.4138], ["Si", 0.2729, 0.273, 0.415], ["Si", 0.0302, 0.5236, 0.4116], ["Si", 0.2264, 0.7364, 0.4156], ["Si", 0.5208, 0.0288, 0.4144], ["Si", 0.7357, 0.233, 0.4057], ["Si", 0.4857, 0.4737, 0.4184], ["Si", 0.7806, 0.7736, 0.4142], ["Si", 0.1329, 0.3777, 0.3719], ["Si", 0.3757, 0.1286, 0.3726], ["Si", 0.1234, 0.8731, 0.3718], ["Si", 0.3797, 0.6267, 0.3782], ["Si", 0.6218, 0.379, 0.3705], ["Si", 0.8816, 0.1222, 0.3701], ["Si", 0.6261, 0.8755, 0.3759], ["Si", 0.8823, 0.6308, 0.3713], ["Si", 0.0043, 0.2531, 0.3306], ["Si", 0.2502, 0.0006, 0.3314], ["Si", 0.0026, 0.7524, 0.3288], ["Si", 0.2577, 0.5054, 0.3316], ["Si", 0.499, 0.2506, 0.3296], ["Si", 0.7483, 0.9979, 0.3308], ["Si", 0.5009, 0.75, 0.3333], ["Si", 0.753, 0.5037, 0.3309], ["Si", 0.125, 0.125, 0.2892], ["Si", 0.375, 0.375, 0.2892], ["Si", 0.125, 0.625, 0.2892], ["Si", 0.375, 0.875, 0.2892], ["Si", 0.625, 0.125, 0.2892], ["Si", 0.875, 0.375, 0.2892], ["Si", 0.625, 0.625, 0.2892], ["Si", 0.875, 0.875, 0.2892], ["Si", 0.0, 0.0, 0.2478], ["Si", 0.25, 0.25, 0.2478], ["Si", 0.0, 0.5, 0.2478], ["Si", 0.25, 0.75, 0.2478], ["Si", 0.5, 0.0, 0.2478], ["Si", 0.75, 0.25, 0.2478], ["Si", 0.5, 0.5, 0.2478], ["Si", 0.75, 0.75, 0.2478], ["Si", 0.125, 0.375, 0.2065], ["Si", 0.375, 0.125, 0.2065], ["Si", 0.125, 0.875, 0.2065], ["Si", 0.375, 0.625, 0.2065], ["Si", 0.625, 0.375, 0.2065], ["Si", 0.875, 0.125, 0.2065], ["Si", 0.625, 0.875, 0.2065], ["Si", 0.875, 0.625, 0.2065], ["Si", 0.0, 0.25, 0.1652], ["Si", 0.25, 0.0, 0.1652], ["Si", 0.0, 0.75, 0.1652], ["Si", 0.25, 0.5, 0.1652], ["Si", 0.5, 0.25, 0.1652], ["Si", 0.75, 0.0, 0.1652], ["Si", 0.5, 0.75, 0.1652], ["Si", 0.75, 0.5, 0.1652], ["Si", 0.125, 0.125, 0.1239], ["Si", 0.375, 0.375, 0.1239], ["Si", 0.125, 0.625, 0.1239], ["Si", 0.375, 0.875, 0.1239], ["Si", 0.625, 0.125, 0.1239], ["Si", 0.875, 0.375, 0.1239], ["Si", 0.625, 0.625, 0.1239], ["Si", 0.875, 0.875, 0.1239], ["Si", 0.9991, 0.0007, 0.0838], ["Si", 0.2517, 0.2476, 0.0832], ["Si", 0.997, 0.5011, 0.0821], ["Si", 0.2484, 0.7508, 0.0821], ["Si", 0.4999, 0.9999, 0.0813], ["Si", 0.7485, 0.251, 0.0802], ["Si", 0.5005, 0.4962, 0.0808], ["Si", 0.7491, 0.7503, 0.0835], ["Si", 0.1184, 0.3664, 0.0435], ["Si", 0.3736, 0.1244, 0.0392], ["Si", 0.1192, 0.8754, 0.0418], ["Si", 0.3659, 0.6199, 0.0406], ["Si", 0.6252, 0.3734, 0.0352], ["Si", 0.8755, 0.1201, 0.0413], ["Si", 0.6258, 0.8718, 0.041], ["Si", 0.8703, 0.6272, 0.0409], ["Si", 0.017, 0.2262, 0.0], ["Si", 0.2233, 0.0172, 0.0008], ["Si", 0.974, 0.7727, 0.0006], ["Si", 0.2502, 0.4736, 0.0014], ["Si", 0.4703, 0.2706, 0.9953], ["Si", 0.7689, 0.9801, 0.9998], ["Si", 0.5135, 0.7264, 0.0027], ["Si", 0.7324, 0.5271, 0.9962], ["O", 0.1876, 0.9532, 0.6665], ["O", 0.1285, 0.6258, 0.4292], ["Y", 0.676, 0.8765, 0.8456], ["O", 0.4963, 0.5709, 0.6694], ["O", 0.822, 0.4913, 0.6547], ["Y", 0.7668, 0.5026, 0.4604], ["Y", 0.533, 0.6951, 0.7295], ["O", 0.2661, 0.408, 0.6892], ["O", 0.7596, 0.4769, 0.5243], ["O", 0.7703, 0.3582, 0.7319], ["Y", 0.7446, 0.9168, 0.6704], ["O", 0.2534, 0.022, 0.5345], ["O", 0.9712, 0.0216, 0.895], ["O", 0.4419, 0.0023, 0.8024], ["Y", 0.8903, 0.3708, 0.5611], ["Y", 0.4308, 0.0256, 0.6645], ["Sr", 0.8158, 0.5672, 0.8444], ["Y", 0.5625, 0.4792, 0.5362], ["O", 0.7093, 0.0468, 0.9615], ["O", 0.2147, 0.2168, 0.4566], ["O", 0.5502, 0.8862, 0.7015], ["O", 0.459, 0.7771, 0.9603], ["O", 0.5928, 0.3025, 0.6684], ["O", 0.2666, 0.9599, 0.9575], ["O", 0.797, 0.2268, 0.6], ["O", 0.8272, 0.1055, 0.6977], ["Y", 0.2641, 0.5253, 0.7412], ["O", 0.1242, 0.1252, 0.9834], ["Y", 0.2616, 0.0083, 0.4723], ["O", 0.6228, 0.8008, 0.7825], ["Y", 0.4119, 0.3781, 0.6445], ["O", 0.5474, 0.6534, 0.5711], ["Y", 0.0159, 0.0686, 0.6612], ["O", 0.4578, 0.4949, 0.7606], ["Y", 0.9378, 0.8144, 0.9013], ["O", 0.7852, 0.2879, 0.4491], ["Y", 0.5547, 0.3176, 0.7344], ["O", 0.1601, 0.483, 0.7991], ["O", 0.6236, 0.1992, 0.7831], ["Y", 0.5753, 0.0038, 0.757], ["O", 0.7959, 0.5019, 0.9528], ["Y", 0.8688, 0.5358, 0.7201], ["O", 0.9685, 0.456, 0.4509], ["Y", 0.074, 0.3378, 0.8365], ["Sr", 0.9433, 0.7127, 0.6284], ["Sr", 0.0062, 0.989, 0.8204], ["O", 0.9185, 0.3825, 0.8745], ["O", 0.0204, 0.6235, 0.8809], ["O", 0.3089, 0.7056, 0.7156], ["O", 0.0711, 0.094, 0.5951], ["O", 0.0284, 0.7185, 0.9584], ["Y", 0.6675, 0.1428, 0.4959], ["O", 0.5559, 0.4979, 0.4616], ["O", 0.4685, 0.0162, 0.4603], ["Y", 0.6494, 0.5741, 0.6306], ["Y", 0.2093, 0.9323, 0.5928], ["O", 0.1455, 0.7473, 0.5928], ["O", 0.157, 0.8647, 0.8711], ["O", 0.4691, 0.1369, 0.7181], ["O", 0.3638, 0.38, 0.9877], ["Y", 0.8242, 0.181, 0.7632], ["O", 0.919, 0.6111, 0.7798], ["O", 0.2621, 0.8142, 0.4552], ["O", 0.1708, 0.2721, 0.8917], ["O", 0.261, 0.4509, 0.6028], ["Y", 0.4943, 0.1587, 0.8403], ["Y", 0.5722, 0.6637, 0.9109], ["Sr", 0.2462, 0.7157, 0.9298], ["Y", 0.5877, 0.1963, 0.5938], ["O", 0.0643, 0.3452, 0.5272], ["O", 0.3938, 0.1856, 0.6181], ["O", 0.9596, 0.2882, 0.9602], ["O", 0.4165, 0.3397, 0.8526], ["O", 0.3976, 0.8793, 0.6118], ["O", 0.3771, 0.3736, 0.429], ["Y", 0.0021, 0.2518, 0.4731], ["Y", 0.8734, 0.0613, 0.5715], ["O", 0.0632, 0.5998, 0.6914], ["O", 0.8927, 0.9491, 0.6246], ["O", 0.5671, 0.4096, 0.5967], ["O", 0.8762, 0.8842, 0.428], ["O", 0.4838, 0.2306, 0.9479], ["Y", 0.9863, 0.4753, 0.9295], ["Y", 0.8393, 0.7971, 0.7639], ["O", 0.4972, 0.8227, 0.8773], ["O", 0.8735, 0.8773, 0.9841], ["O", 0.9883, 0.2014, 0.7995], ["O", 0.0792, 0.8301, 0.7744], ["Sr", 0.8142, 0.176, 0.9098], ["O", 0.5613, 0.2647, 0.5293], ["Y", 0.4291, 0.5322, 0.8316], ["O", 0.928, 0.847, 0.7009], ["Sr", 0.1504, 0.5619, 0.5492], ["O", 0.7854, 0.9916, 0.7803], ["O", 0.0051, 0.2728, 0.6637], ["O", 0.9952, 0.5081, 0.5934], ["Sr", 0.5033, 0.9954, 0.9323], ["O", 0.7427, 0.7683, 0.9001], ["O", 0.6371, 0.1276, 0.4238], ["Y", 0.1255, 0.8031, 0.7124], ["Y", 0.168, 0.0661, 0.9077], ["O", 0.6056, 0.5766, 0.8531], ["O", 0.6766, 0.018, 0.5482], ["O", 0.8785, 0.8102, 0.8343], ["Y", 0.0981, 0.6764, 0.8197], ["O", 0.1859, 0.5003, 0.9574], ["O", 0.3034, 0.6899, 0.8168], ["O", 0.6084, 0.02, 0.6303], ["O", 0.0456, 0.0439, 0.4537], ["Sr", 0.3289, 0.6813, 0.6382], ["Y", 0.7947, 0.289, 0.6661], ["Y", 0.3414, 0.3635, 0.913], ["O", 0.6437, 0.0646, 0.8706], ["Sr", 0.2289, 0.2288, 0.5642], ["O", 0.3483, 0.0608, 0.8781], ["Y", 0.099, 0.4386, 0.6495], ["Y", 0.3439, 0.8759, 0.8404], ["O", 0.3875, 0.5556, 0.9008], ["Y", 0.5808, 0.8567, 0.584], ["O", 0.7313, 0.6753, 0.7165], ["O", 0.7127, 0.7673, 0.6246], ["O", 0.6158, 0.6227, 0.9848], ["O", 0.8647, 0.1857, 0.5175], ["O", 0.7435, 0.697, 0.4538]]}, "definitions": "The barrier for holes is the channel's valence edge less the insulator's, and that for electrons is the insulator's conduction edge less the channel's. By our own rule, the glass's valence edge passes over one filled level for every 20 anions, which in oxides usually puts it 0.2 to 0.7 eV under the highest, and with nitrogen can put it further. Its conduction edge passes over up to as many empty levels that are spread over fewer than ten atoms.", "run_times": ["r²SCAN and HSE06 on the channel's crystal in our DFT code (8 atoms): 26 s on 16 vCPUs (Intel Xeon).", "melt, quench and vibrations of the glass with PET-MAD, 6 runs (96 atoms): 1,679 to 1,989 s each on 4 vCPUs (AMD EPYC).", "r²SCAN relaxation of the glass in our DFT code, 6 runs (96 atoms): 78 to 909 s each on 16 vCPUs (AMD EPYC, Intel Xeon).", "levels of the glass in our DFT code, once with HSE06 and twice with dielectric-dependent PBE0, 6 runs (96 atoms): 176 to 402 s each on 16 vCPUs (AMD EPYC).", "melt and quench of the insulator on the channel with PET-MAD, 10 runs (212 atoms): 587 to 1,055 s each on 16 vCPUs (AMD EPYC, Intel Xeon).", "r²SCAN relaxation of the stack in our DFT code, 10 runs (212 atoms): 117 to 245 s each on 16 vCPUs (AMD EPYC, Intel Xeon)."]}